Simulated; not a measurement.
{"formula": "UI2Br4", "space_group": "P-1", "property": "refractive index and optical absorption", "method": {"name": "r²SCAN+rVV10 by independent particles, moved to HSE06's gap, without excitons, local fields, phonons or spin–orbit coupling", "program": "dft", "known_error": "In our tests on three crystals of molecules or rare-gas atoms the refractive index was 6 to 9% too high, partly because their relaxed cells are denser than the measured ones."}, "notes": ["The onsets rest on HSE06's gap, which is too narrow in such crystals, and leave out excitons, which lower a real edge and so take back much of that error, or reverse it. In our two tests, that gap lay 0.3 and 0.4 eV above the measured edge of absorption.", "Coordinates of k are in the reciprocal axes of the conventional cell.", "The remaining notes are on the crystal's structure and ground state.", "The ground state's two gaps alone don't show whether spin–orbit coupling has inverted the bands.", "Where empty 5f levels set the gap, that in r²SCAN+rVV10 can be far narrower than a hybrid functional's, and we haven't tested it against measurement.", "With spin–orbit coupling a gap in r²SCAN+rVV10 is usually too narrow, unless the bands are inverted, so it needn't be nearer the real one than the gap without."], "caution": "Some of these results are doubtful; see the notes after them.", "values": {"refractive_index_at_long_wavelengths": 2.32, "electronic_permittivity": 5.41, "refractive_index_at_589_nm": 3.11, "refractive_index_at_589_nm_by_polarisation": {"at 66° from b": 2.64, "at 31° from b": 2.72, "at 23° from c": 3.95}, "birefringence_at_long_wavelengths": 0.265, "birefringence_at_589_nm": 1.309, "abbe_number": null, "onset_of_direct_absorption_at_1_per_μm_eV": 2.03, "onset_above_band_gap_eV": 0.31, "onset_of_direct_absorption_at_10_per_μm_eV": 2.16, "direct_absorption_at_589_nm_per_μm": 6.2, "efficiency_of_an_ideal_solar_cell_0.5_μm_thick_by_direct_absorption_percent": 21.1}, "structure": {"cell": {"a": 7.031, "b": 6.691, "c": 7.595, "alpha": 90.27, "beta": 61.6, "gamma": 60.48}, "sites": [["U", "1a", 0, 0, 0], ["I", "2i", 0.1516, 0.104, 0.2574], ["Br", "2i", 0.1666, 0.2269, 0.7524], ["Br", "2i", 0.4657, 0.5953, 0.7643]], "relaxed_in": "r²SCAN+rVV10", "starting_structure": "a guess, made by putting other elements into another crystal's structure, and relaxing or resizing it with learned potentials"}, "ground_state": {"method": "r²SCAN+rVV10", "program": "dft", "energy_above_hull_meV_per_atom": 99, "magnetic_order": "none"}, "notes_on_the_results": {"notes": ["Every transition is moved up by 1.06 eV, which makes the least direct gap 1.77 eV, as in HSE06. The band gap in HSE06 is 1.72 eV, and without phonons nothing is absorbed between the two.", "The transition across r²SCAN+rVV10's least direct gap, at a point near k = (0.59, 0.29, 0.53), is forbidden or nearly so: its Kane energy 2|p|²/m is under 0.01 eV. No transition at that point up to 3.0 eV higher has a mean Kane energy of 1 eV.", "Some polarisation reaches 1 per μm at 1.78 eV, and at 2.14 eV all of them do, a spread of 0.35 eV. The first polarisation lies at 21° from a and the last at 65° from b, 48° apart. In between, the strongest absorption falls back to 0.76 per μm, at 1.94 eV.", "Up to 9 eV, the mean ε₂, smoothed by 0.1 eV, has 5 peaks, of which the lowest in energy and the most prominent are 5.1 at 2.5 eV, 5.5 at 3.0 eV, 3.4 at 4.4 eV and 5.4 at 6.0 eV.", "Light of 589 nm lies above the direct gap, so the index there is the real part of a complex one, which we haven't tested and which can change fast with the wavelength. The mean index doesn't rise from 656 nm to 486, where it is 2.72 and 2.36, so it has no Abbe number.", "The mean indices, the absorption, its onsets and the efficiency are from n and k averaged over the three principal polarisations, whose permittivities are the eigenvalues of the complex tensor. The electronic permittivity is the mean of those eigenvalues in the static limit, and so needn't be the mean index squared. At 589 nm the three polarisations have indices of 2.64, 2.73 and 3.95, and coefficients 4πk/λ of 0.56, 1.1 and 17 per μm. The onsets that are given for single polarisations are for linear ones, which needn't be these. Where the polarisations differ much, a real film or powder can be far from their mean, depending on its grains' size and orientation.", "Sunlight (AM1.5G) offers 21.9 mA/cm² above the band gap of 1.72 eV, of which a film 500 nm thick on a mirror, with no reflection at its front, absorbs 16.2. With only the radiative loss of a perfect absorber with that gap, a film's efficiency would be 21.1%. That is as uncertain as the absorption near the edge.", "The shift exceeds the gap that it corrects, so the strength of the absorption near the edge is uncertain. With an empty 5f shell, the real absorption can begin far under HSE06's gap. UO₃'s begins about 1 eV under it (Wei et al., Chem. Sci. 16, 6744, 2025), and uranyl salts absorb from 2.5 eV (Skrodzki et al., Sci. Rep. 8, 11629, 2018), though our HSE06 gives UO₂F₂ a gap of 5.0 eV. If p, d or f levels of uranium and I form a band edge, spin–orbit coupling mixes them, which can brighten a weak or forbidden transition, though not one that parity forbids, and can shrink the spread between polarisations. r²SCAN+rVV10 misplaces the f levels of uranium, so the transitions from or to them are unreliable.", "Spin–orbit coupling, which is left out, narrows the least direct gap by 0.36 eV, and may move the onsets by as much. The absorption at 589 nm could then be much stronger. A solar cell's efficiency could be far from this one.", "The remaining notes are on the crystal's structure and ground state.", "The crystal's relaxation moved far from the starting structure."]}, "run_times": {"this_property": ["HSE06 single point with band energies (7 atoms, 60 k-points, bands at 7 k-points): 3.2 min on 16 vCPUs (Intel Xeon).", "r²SCAN+rVV10 single point with independent-particle optics (7 atoms, 150 k-points, 95 bands, k·p interpolation between the k-points): 29 s on 16 vCPUs (Intel Xeon).", "r²SCAN+rVV10 single point with independent-particle optics (7 atoms, 150 k-points, 1 k-point for the optics, 25 empty bands): 38 s on 16 vCPUs (Intel Xeon).", "Together these used 69 vCPU-minutes."]}}